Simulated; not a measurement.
{"property": "adsorption energy", "adsorbate": "O2", "adsorbate_name": "oxygen", "adsorbate_formula": "O2", "surface": "bare amorphous Al₂O₃", "series": ["Adsorption of oxidants on bare amorphous Al₂O₃, changing the oxidant", "Adsorption of O2 on bare Al₂O₃, changing its form and face", "Adsorption of O2 on amorphous Al₂O₃, changing how the surface is ended"], "definition": "The energy of the slab with one adsorbate, less those of the relaxed clean slab and the free adsorbate, so that a negative one means binding. It has no zero-point, thermal or spin–orbit term.", "method": "Plane-wave PAW DFT, with a dipole correction and Gaussian smearing of 0.01 eV, extrapolated to none. r²SCAN+rVV10 relaxed the slabs at a cutoff of 570 eV with the Γ point. rev-vdW-DF2, RPBE-D3, HSE06-D3 and ωB97M-V are self-consistent single points on those structures, at 510 eV (570 for ωB97M-V). D3 is the dftd3 library's, with zero damping for RPBE and Becke–Johnson damping for HSE06. The free adsorbate is in a box, at Γ. The DFT code's cutoffs are the middle of a smooth edge, and its single points have its search for lower electronic states. Its runs with the adsorbate are spin-polarised, with a free moment.", "slab": "The slab was cut from a glass that the learned potential PET-MAD-S 1.6 quenched from the melt, and that r²SCAN+rVV10 relaxed to zero stress. Its lower part is held, and carries three split water molecules. That potential placed the water, and annealed the slab, and r²SCAN+rVV10 then chose among several forms. Its cell has 36 Al, 57 O and 6 H, and one adsorbate on one side, which is 0.90 per nm².", "search": "The learned potential PET-MAD with D3 proposed poses from 80 starts and 24 further moves. DFT took a few steps in 21 trials, starting with 0 or 2 unpaired electrons, and went on to relax 5. The search was for the whole molecule, and didn't look for its reactions, whose products may lie much lower. Starts were put in contact, so a barrier may lie between the gas and a structure here.", "known_errors": "Against 25 measured energies of small molecules on bare MgO, TiO₂ and ZnO, r²SCAN+rVV10 passed our check. It missed them by 0.12 eV on average (20% of their mean), always binding too strongly, and changes between like cases by 0.08 eV (23%). The other methods' errors in the energies were 9% in rev-vdW-DF2, 17% in RPBE-D3, 24% in HSE06-D3 and 19% in ωB97M-V. None of those adsorbates was a radical or a reactive fragment, so this case counts as unchecked. In 76 adsorptions of molecules on silicon and, less often, its oxide and nitride, mostly weak ones, the mean differences from our values corrected to CCSD(T) were 8% (0.05 eV) for r²SCAN+rVV10, 10% for rev-vdW-DF2, 12% for ωB97M-V, 15% for RPBE-D3 and 17% for HSE06-D3. In 70 random cases, two searches that were at least as thorough as this one differed by over 0.05 eV in five (by up to 1.2 eV, or about 50%), and in a sixth only one of them found a minimum with the molecule whole. So a lower structure is missed in a few per cent or more. In 25 cases, 1.3 to 2 times the area moved the energy by 0.02 eV on average (1%), and 0.19 at most. In 27 cases on nine crystalline faces, a slab half as thick again moved it by 0.01 eV on average (1%) and 0.08 at most, but on rutile TiO₂(110) the thickness moved it by up to 0.3 eV (12%). ", "notes": ["This is one patch of 1.1 nm² of one glass, whose sites differ from each other and from other patches'."], "adsorption_energy_eV": {"r²SCAN+rVV10": -0.26, "rev-vdW-DF2": -0.22, "RPBE-D3": -0.15, "HSE06-D3": -0.15, "ωB97M-V": -0.18}, "agreement": "The 5 functionals agree on the sign. They span 0.11 eV, or 42% of r²SCAN+rVV10's value.", "in_r²SCAN+rVV10": {"geometry": {"about": "A bond here is a distance within 0.4 Å of the sum of two covalent radii, or 0.3 Å with H.", "binding": "1 of its O is bonded to 1 Al of the surface.", "bonds_to_the_surface": {"adsorbate O to surface Al (which had bonds to 3 O)": {"ang": [2.23], "bond_index_ICOBI": [0.22]}}, "height_of_its_lowest_O_over_the_outermost_O_ang": 1.56, "its_most_changed_bonds_free_and_adsorbed_ang": {"O–O": [[1.205, 1.208]]}, "largest_move_in_the_slab_but_for_H_ang": {"Al": 0.16}, "shortest_distance_to_its_periodic_images_ang": 9.53}, "parts_of_the_energy_eV": {"straining_the_slab": 0.05, "straining_the_adsorbate": 0.0, "joining_the_two_in_those_shapes": -0.31}, "rVV10's_term_within_the_whole_eV": -0.08, "bader_charges_e": {"net_on_the_adsorbate's_atoms": -0.05, "at_its_closest_bonds_before_and_after": {"adsorbate O": [0.0, -0.14], "surface Al (which had bonds to 3 O)": [2.54, 2.56]}}, "dipole_of_the_free_adsorbate_debye": 0.0, "shift_of_the_vacuum_level_on_adsorption_eV": -0.35, "moments_muB": {"free_adsorbate": 2.0, "clean_slab": 0.0, "slab_with_the_adsorbate": 2.0, "of_which_on_the_adsorbate_by_hirshfeld": 1.91}, "vibrations": {"about": "Harmonic and unscaled. The slab is fixed but for atoms bonded to the adsorbate (unless 6.5 or more times as heavy as their partner), so some modes are partly the slab's. The zero-point change is with all of it fixed. The adsorbed list has only modes with over 12% of their kinetic energy on the adsorbate. Modes against the surface are rough, and those under 100 cm⁻¹ aren't listed.", "free_per_cm": [1627], "adsorbed_per_cm": [1572, 198, 118], "change_of_zero_point_energy_on_adsorption_eV": 0.03}, "other_relaxed_structures": [{"binding": "No atom of it is within bonding distance of the surface, and it has no ordinary hydrogen bond.", "energy_from_the_same_zero_eV": -0.12}], "structure": {"about": "In Å, from the slab's nearest atom, with z along the outward normal.", "cell_ang": [[10.363, 0.0, 0.0], [-0.074, 10.699, 0.0], [0.0, 0.0, 27.0]], "adsorbate": ["O 0.53 -2.07 2.18", "O 0.68 -0.90 1.92"], "nearest_atoms_of_the_slab": ["Al 0.00 0.00 0.00", "O 0.67 -1.35 -0.94", "O -1.63 -0.12 0.36", "O 1.16 1.21 -0.18", "O -1.70 -2.69 -0.31", "Al 2.35 -1.55 -1.35", "O 3.49 -0.23 -0.83", "O 2.91 -3.07 -0.87", "Al -0.52 -2.30 -1.86", "Al -2.68 -1.20 -0.59"]}}, "orbital_levels_from_the_vacuum_eV": {"about": "A thin slab's edges differ from a thick crystal's, and may be those of either face. An empty level within 1.2 eV of the vacuum is left out.", "r²SCAN+rVV10": {"clean_slab_over_the_whole_zone": {"highest_filled": -7.2, "lowest_empty": -2.87}, "free_adsorbate": {"highest_filled": -7.38, "lowest_empty": -3.94}, "with_the_adsorbate_on_the_mesh": {"highest_filled": -6.87, "lowest_empty": -5.42, "shares_of_those_on_the_adsorbate": [0.02, 0.93]}}, "HSE06": {"clean_slab_over_the_whole_zone": {"highest_filled": -8.03, "lowest_empty": -2.64}, "free_adsorbate": {"highest_filled": -8.58, "lowest_empty": -3.29}, "with_the_adsorbate_on_the_mesh": {"highest_filled": -7.62, "lowest_empty": -4.81, "shares_of_those_on_the_adsorbate": [0.02, 0.94]}}}, "runs_below": "They are those on the slab with its adsorbate, and any that ran out of memory. The references' had like inputs, and are left out with their warnings. The first steps were stopped after six on purpose, which the DFT code can call a failure.", "run_times": ["search for poses with the learned potential PET-MAD-S 1.6.0 and D3 (101 atoms): 902 s on 16 vCPUs (AMD EPYC).", "r²SCAN+rVV10 first steps from several poses in the DFT code, 5 runs (101 atoms): 223 to 726 s each on 8 vCPUs (AMD EPYC, Intel Xeon).", "r²SCAN+rVV10 relaxation, 5 runs (101 atoms): 113 to 493 s each on 8 vCPUs (AMD EPYC, Intel Xeon).", "r²SCAN+rVV10 forces at displaced structures, for vibrations, in the DFT code (101 atoms): 849 s on 8 vCPUs (Intel Xeon).", "r²SCAN+rVV10 single point, 2 runs (101 atoms): 128 to 281 s each on 8 vCPUs (AMD EPYC).", "rev-vdW-DF2 and RPBE single points (101 atoms): 1,277 s on 8 vCPUs (Intel Xeon).", "HSE06 single point (101 atoms): 1,328 s on 8 vCPUs (AMD EPYC).", "run in the DFT code that needed more memory: 1,010 s on 8 vCPUs (Intel Xeon).", "ωB97M-V single point (101 atoms): 2,836 s on 16 vCPUs (Intel Xeon)."]}